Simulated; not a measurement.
{"formula": "La2Pd3CuP4", "space_group": "P-4m2", "property": "orbital make-up of the electronic states", "method": {"name": "r²SCAN, with Löwdin's projections of the states", "program": "our DFT code", "known_error": "In our tests on 61 crystals, our DFT code and VASP agreed within 0.05 eV on a centre and 1 point on a share nine times in ten, but another choice of orbitals often changes a share by 10 to 60% of itself, and typically moves a centre by 0.1 eV, or by 0.3 for an early metal's d and 0.7 for a metal's p."}, "notes": ["Our DFT code projects the states on free atoms' orbitals, made orthogonal by Löwdin's method, and our own script averages over energy, so counts and shares are approximate.", "A shell's centre is the mean energy of the middle 80% of its filled states, over all its element's atoms, and its marks are the means around their 10% and 90% points. Its count includes its share of the bonds, so a formally empty shell has one too.", "Energies are from the Fermi level, and states are counted down to −12 eV, or −17 for La 5d and P 3p. A shell may have gaps between its marks, so its centre is a mean and needn't be a level. Weight in a distant band can pull a mark far out, and the centre too.", "Densities of states are of both spins, and are converged to about 5%, except beside narrow peaks and in dips. Those at the Fermi level are averaged over about 0.1 eV, so beside a steep edge they take in its tail.", "The rest of the states lies in shells that aren't named, such as most elements' outer s, or in no orbital, as between the atoms. Most metals' empty p shells aren't projected on, so their neighbours' counts and shares take in part of that weight.", "The d shell of La is wide enough to take in part of the neighbours' states, so its weight in the filled states and at the Fermi level can be too high.", "The f shell of La is empty in the free atom, so its count is mixed in from other states, and its weight in the filled states and at the Fermi level depends much on the projection."], "values": {"filled_shells": {"La 5d": {"electrons_per_atom": 2.2, "centre_eV": -3.27, "lower_mark_eV": null, "upper_mark_eV": -0.7}, "La 4f": {"electrons_per_atom": 0.2, "centre_eV": -2.11, "lower_mark_eV": -5.9, "upper_mark_eV": -0.3}, "Pd 4d": {"electrons_per_atom": 9.1, "centre_eV": -4.13, "lower_mark_eV": -6.2, "upper_mark_eV": -1.9}, "Cu 3d": {"electrons_per_atom": 9.7, "centre_eV": -3.28, "lower_mark_eV": -4.4, "upper_mark_eV": -2.0}, "P 3p": {"electrons_per_atom": 3.7, "centre_eV": -4.03, "lower_mark_eV": -6.5, "upper_mark_eV": -1.0}}, "states_at_the_fermi_level_per_eV_per_atom": 0.27, "mean_states_per_eV_per_atom_in_ranges_from_the_fermi_level": {"−1.5 to 0 eV": 0.46, "−0.3 to 0 eV": 0.28, "0 to 0.3 eV": 0.27, "0 to 1.5 eV": 0.34}, "shares_at_the_fermi_level_percent": {"P 3p": 39, "Pd 4d": 24, "La 5d": 18, "La 4f": 6, "Cu 3d": 4, "the rest": 9}, "states_at_the_fermi_level_per_eV_per_atom_of_its_element": {"La 5d": 0.25, "La 4f": 0.081, "Pd 4d": 0.21, "Cu 3d": 0.11, "P 3p": 0.26}}, "structure": {"cell": {"a": 4.316, "c": 9.546}, "sites": [["La", "2g", 0, 0.5, 0.2518], ["Pd", "1a", 0, 0, 0], ["Pd", "2g", 0, 0.5, 0.6126], ["Cu", "1b", 0.5, 0.5, 0], ["P", "1c", 0.5, 0.5, 0.5], ["P", "1d", 0, 0, 0.5], ["P", "2g", 0, 0.5, 0.8701]], "relaxed_in": "r²SCAN", "starting_structure": "a calculated one from the Alexandria database"}, "ground_state": {"method": "r²SCAN", "program": "our DFT code", "energy_above_hull_meV_per_atom": 36, "magnetic_order": "none"}, "notes_on_the_results": {"notes": ["Part of La 5d lies far down, among the s bands, which pull its lower mark down to −9.3 eV, so that isn't given as a value.", "Within 1.5 eV of the Fermi level the density of states, per eV and atom and averaged over about 0.1 eV, is highest (0.66) at −1.40 eV. Within 1.5 eV of the Fermi level it is lowest (0.26) at +0.05 eV."]}, "run_times": {"this_property": ["Our DFT code, r²SCAN single point with density of states (10 atoms, 256 k-points, 1,575-point k-mesh for the density of states): 26 s on 16 vCPUs (AMD EPYC)."]}}